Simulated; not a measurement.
{"material": "amorphous Sn₄₅Zn₃₆In₁₉ oxide", "family": "amorphous oxide semiconductors", "design": {"base": "Sn", "second": "In", "second_percent": 19, "third": "Zn", "third_percent": 36, "fourth": null, "fourth_percent": 0}, "nominal_atomic_percent": {"In": 7.47, "O": 60.71, "Sn": 17.68, "Zn": 14.15}, "method": "One cell of this glass, which learned potentials quenched from the melt and DFT then relaxed. One cell's values scatter about the glass's. Springs kept the hot anions from pairing. So fast a quench leaves more disorder than a real glass has, and the composition may really crystallise or unmix. VASP then calculated the cells in r²SCAN+rVV10 at one k-point, without spin. A cell counts as relaxed if no force is over 0.15 eV/Å. A learned potential proposes how the ions follow a strain or a field, and directions in which it slides are pinned. That can leave one cell's modulus a fifth too high. The moduli are Voigt's averages, an upper bound. Neighbours are counted within 1.32 times the cation's usual distance to its three nearest anions, and their means are over the cations. The mean bond length averages each kind of bond's median. The formation energy is from the elements' crystals and molecules, whose runs had their own cutoff and k-meshes, with no correction. The electrons' responses are plain r²SCAN's. The spectrum is of independent electrons on a finer mesh, with the empty bands raised by HSE06's shift. Tauc's line is fitted where α is 30,000 to 200,000 per cm, and no gap is given where it ends well below the cells' lowest transitions. The index is at 633 nm, from ε∞ in a finite field, with that spectrum's dispersion.", "check_against_measurements": {"summary": "Against measurements on dense films and bulk glasses of oxides and oxynitrides, this method's mean error, and its root-mean-square error in a change, were: density 1% low and 5% (45 cases); Young's modulus 18% low and 21% (29 cases); index 1% high and 3% (34 cases); dielectric constant κ 3% low and 37% (76 cases); Tauc gap 13% low and 23% (31 cases, and 1 with no value). Over amorphous materials of all sorts, they were 1% high and 2% for 50 bond lengths, and 1% high and 13% for 53 coordination numbers. No formation energy or thermal conductivity was compared.", "properties": {"density": {"bar": "met", "least_change_taken_as_resolved": "12%"}, "Young's modulus": {"bar": "missed, with an error in a change of 21% (23% among films), against a bar of 11% and 64% for predicting no change", "least_change_taken_as_resolved": "26%"}, "refractive index": {"bar": "missed, with an error in a change of 4.1% among films, against a bar of 3.5% and 19% for predicting no change", "least_change_taken_as_resolved": "7%"}, "dielectric constant κ": {"bar": "missed, with an error in a change of 37% (45% among films), against a bar of 15% and 90% for predicting no change", "least_change_taken_as_resolved": "57%"}, "mean bond length": {"bar": "missed, with an error in a change of 2.7% among films, against a bar of 2% and 22% for predicting no change", "least_change_taken_as_resolved": "4%"}, "mean coordination number": {"bar": "missed, with an error in a change of 13% (15% among films), against a bar of 10% and 69% for predicting no change", "least_change_taken_as_resolved": "17%"}}}, "atoms_in_the_cell": {"In": 8, "O": 62, "Sn": 18, "Zn": 14}, "density_g_per_cm3": 6.438, "youngs_modulus_gpa": 120.299, "mean_coordination": 5.3, "mean_bond_length_angstrom": 2.068, "formation_energy_ev_per_atom": -1.702, "bulk_modulus_gpa": 115.629, "shear_modulus_gpa": 45.341, "failures": [], "structure_from_the_learned_potential": {"cubic_cell_side_angstrom": 10.881, "positions_angstrom": {"In": [[6.666, 8.974, 5.869], [1.646, 9.37, 5.108], [8.33, 2.565, 8.305], [4.039, 0.965, 6.44], [9.619, 4.169, 0.799], [3.15, 3.087, 10.776], [5.743, 8.061, 9.479], [9.607, 3.944, 4.514]], "O": [[4.548, 7.745, 3.276], [5.224, 10.492, 5.446], [4.092, 0.716, 8.479], [1.084, 3.207, 6.312], [0.767, 7.188, 7.043], [8.391, 3.903, 6.446], [4.856, 5.195, 3.947], [3.351, 3.889, 1.894], [2.557, 3.55, 8.81], [8.217, 7.655, 5.032], [7.549, 4.218, 0.894], [2.276, 2.305, 3.632], [4.97, 5.921, 9.206], [10.022, 5.923, 10.701], [7.097, 0.805, 1.999], [1.17, 1.104, 9.37], [0.356, 7.877, 4.2], [6.995, 9.778, 9.582], [3.937, 8.83, 8.995], [2.038, 0.378, 6.004], [5.199, 2.206, 4.268], [7.392, 1.571, 9.956], [5.06, 3.416, 9.724], [6.37, 7.493, 7.349], [10.669, 8.024, 1.376], [5.82, 4.69, 6.558], [3.807, 3.094, 6.285], [2.137, 9.408, 0.445], [1.894, 9.719, 3.086], [6.478, 2.005, 7.278], [10.098, 1.908, 4.521], [0.162, 4.805, 8.02], [2.275, 5.247, 4.506], [7.82, 9.063, 1.214], [4.296, 10.684, 2.65], [7.609, 3.923, 3.945], [1.636, 9.565, 8.401], [1.068, 3.285, 0.423], [3.491, 1.053, 0.227], [3.164, 8.192, 5.957], [7.573, 1.16, 4.683], [7.27, 6.895, 10.308], [9.672, 10.252, 3.224], [1.631, 6.856, 9.468], [8.037, 6.844, 2.302], [3.071, 5.837, 7.133], [10.082, 1.434, 7.454], [10.466, 5.624, 5.296], [8.113, 10.078, 6.844], [9.558, 2.262, 1.527], [5.603, 5.926, 1.349], [7.617, 4.56, 8.89], [10.703, 4.691, 2.686], [9.976, 2.908, 9.666], [9.079, 6.823, 7.472], [10.619, 9.632, 6.09], [1.018, 0.8, 1.629], [4.991, 8.615, 0.729], [6.719, 9.247, 3.636], [9.742, 8.296, 9.56], [2.364, 6.987, 1.938], [9.767, 10.703, 0.213]], "Sn": [[3.691, 3.619, 4.238], [6.735, 2.952, 5.512], [0.211, 9.897, 1.897], [5.971, 0.302, 3.629], [10.595, 6.558, 8.85], [6.253, 7.854, 2.088], [2.845, 10.57, 9.71], [7.417, 5.706, 7.255], [4.259, 4.377, 7.941], [7.695, 10.876, 0.268], [0.672, 2.845, 8.273], [6.351, 5.02, 10.426], [1.277, 5.209, 6.303], [10.826, 1.564, 0.123], [3.425, 8.905, 2.025], [8.909, 7.533, 0.433], [2.606, 7.806, 7.903], [10.03, 7.64, 5.787]], "Zn": [[3.89, 6.687, 4.893], [0.826, 6.327, 3.193], [9.169, 0.459, 5.787], [8.519, 9.262, 8.457], [3.861, 5.755, 2.135], [0.398, 10.742, 7.603], [1.428, 7.481, 0.323], [2.879, 0.987, 2.169], [8.866, 1.241, 3.016], [1.035, 1.716, 5.042], [1.354, 3.526, 2.328], [6.843, 4.945, 2.588], [5.678, 1.52, 9.132], [8.642, 8.653, 3.382]]}}, "structure_relaxed_by_dft": {"cubic_cell_side_angstrom": 10.858, "positions_angstrom": {"In": [[6.631, 8.947, 5.848], [1.647, 9.347, 5.105], [8.31, 2.562, 8.288], [4.033, 0.969, 6.428], [9.58, 4.161, 0.801], [3.157, 3.078, 10.756], [5.733, 8.045, 9.457], [9.59, 3.934, 4.501]], "O": [[4.537, 7.727, 3.277], [5.207, 10.471, 5.434], [4.077, 0.707, 8.459], [1.087, 3.198, 6.289], [0.771, 7.183, 7.023], [8.384, 3.894, 6.436], [4.887, 5.18, 3.935], [3.361, 3.878, 1.901], [2.556, 3.529, 8.787], [8.181, 7.609, 5.031], [7.514, 4.199, 0.905], [2.277, 2.296, 3.627], [4.943, 5.914, 9.185], [9.993, 5.904, 10.674], [7.065, 0.803, 1.982], [1.172, 1.098, 9.35], [0.348, 7.869, 4.191], [6.977, 9.759, 9.56], [3.928, 8.815, 8.987], [2.036, 0.372, 6.004], [5.194, 2.205, 4.237], [7.383, 1.572, 9.935], [5.052, 3.409, 9.711], [6.35, 7.479, 7.339], [10.65, 7.995, 1.387], [5.804, 4.684, 6.534], [3.809, 3.092, 6.265], [2.125, 9.394, 0.447], [1.892, 9.701, 3.088], [6.446, 2.004, 7.265], [10.075, 1.904, 4.505], [0.163, 4.796, 8.0], [2.29, 5.239, 4.488], [7.804, 9.041, 1.205], [4.289, 10.66, 2.643], [7.592, 3.917, 3.941], [1.624, 9.53, 8.386], [1.079, 3.278, 0.424], [3.497, 1.046, 0.231], [3.175, 8.18, 5.947], [7.558, 1.154, 4.673], [7.257, 6.879, 10.288], [9.649, 10.229, 3.223], [1.643, 6.825, 9.447], [8.024, 6.824, 2.302], [3.068, 5.823, 7.109], [10.059, 1.435, 7.438], [10.436, 5.616, 5.287], [8.077, 10.047, 6.818], [9.528, 2.254, 1.519], [5.576, 5.927, 1.334], [7.59, 4.559, 8.867], [10.675, 4.687, 2.678], [9.954, 2.913, 9.649], [9.057, 6.816, 7.473], [10.585, 9.621, 6.073], [1.014, 0.805, 1.632], [4.981, 8.611, 0.727], [6.706, 9.222, 3.626], [9.736, 8.286, 9.548], [2.356, 6.979, 1.93], [9.751, 10.674, 0.213]], "Sn": [[3.692, 3.616, 4.215], [6.717, 2.941, 5.497], [0.215, 9.876, 1.896], [5.96, 0.302, 3.619], [10.581, 6.545, 8.833], [6.241, 7.838, 2.082], [2.832, 10.549, 9.688], [7.407, 5.697, 7.223], [4.251, 4.366, 7.922], [7.683, 10.853, 0.263], [0.67, 2.841, 8.251], [6.329, 5.009, 10.407], [1.276, 5.201, 6.276], [10.805, 1.562, 0.123], [3.42, 8.893, 2.025], [8.895, 7.516, 0.433], [2.613, 7.785, 7.887], [10.0, 7.627, 5.779]], "Zn": [[3.903, 6.668, 4.897], [0.802, 6.344, 3.145], [9.167, 0.428, 5.759], [8.497, 9.224, 8.425], [3.843, 5.755, 2.138], [0.389, 10.717, 7.597], [1.427, 7.479, 0.311], [2.88, 1.001, 2.174], [8.843, 1.239, 3.01], [1.03, 1.695, 5.025], [1.347, 3.518, 2.331], [6.786, 4.925, 2.6], [5.664, 1.499, 9.12], [8.634, 8.615, 3.372]]}}, "run_times": ["melt and quench on the learned potential PET-MAD-S 1.6 (with VASP's single points, to correct its pressure), 6 runs (97 to 104 atoms): 2,826 to 5,898 s each on 16 vCPUs (AMD EPYC, Intel Xeon).", "r²SCAN+rVV10 relaxation in VASP, 6 runs (97 to 104 atoms): 802 to 3,509 s each on 16 vCPUs (AMD EPYC, Intel Xeon).", "r²SCAN response to a field in VASP, 4 runs (97 to 104 atoms): 1,619 to 5,324 s each on 16 vCPUs (AMD EPYC).", "r²SCAN+rVV10 force constants in VASP, 4 runs (97 to 104 atoms): 1,314 to 2,180 s each on 16 vCPUs (AMD EPYC).", "r²SCAN+rVV10 elastic constants in VASP, 6 runs (97 to 104 atoms): 2,183 to 3,220 s each on 16 vCPUs (AMD EPYC, Intel Xeon).", "HSE06 levels in VASP, 4 runs (97 to 104 atoms): 374 to 796 s each on 16 vCPUs (AMD EPYC).", "r²SCAN optical spectrum in VASP, 4 runs (97 to 104 atoms): 1,719 to 2,829 s each on 16 vCPUs (AMD EPYC)."]}